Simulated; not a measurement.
{"formula": "Zr6RuTe2", "space_group": "P-62m", "property": "electron–phonon coupling and superconductivity", "method": {"name": "Harmonic phonons and their coupling to the electrons by linear response in r²SCAN, without spin–orbit coupling, and then the isotropic Eliashberg equations, with an assumed μ* of 0.13, the conventional value (arXiv:cond-mat/9604124), which we take at the phonons' root mean square energy", "program": "dft", "known_error": "In our tests on 39 superconductors it gave 0.3 to 5.5 times the measured transition temperature, and typically 1.3 times, on 20 its λ was typically 1.5 times the value inferred from experiment, and a few metals that hardly superconduct, or don't, got transitions of up to 12 K."}, "notes": ["The mesh of phonons stands for a supercell 15 Å wide. The electrons' smearing of 0.4 eV, with which the phonons were calculated, can hide a weak charge-density wave. For the sums over the Fermi surface, the phonons and their coupling were interpolated onto a much denser mesh.", "Our own script gets the gap at 0 K, which is Δ and not 2Δ, from the isotropic transition by Mitrović's fit, the coherence length from that gap, and the penetration depth from λ and the plasma energy, as means over directions for a crystal without defects."], "structure": {"cell": {"a": 7.881, "c": 3.629}, "sites": [["Zr", "3f", 0.4063, 0, 0], ["Zr", "3g", 0.753, 0, 0.5], ["Ru", "1a", 0, 0, 0], ["Te", "2d", "1/3", "2/3", 0.5]], "relaxed_in": "r²SCAN", "starting_structure": "a calculated one from the Materials Cloud three-dimensional crystals database, as copied in the data set Massive Atomic Diversity"}, "values": {"electron_phonon_coupling_lambda": 0.61, "lambda_by_the_element_that_moves": {"Zr": 0.36, "Ru": 0.14, "Te": 0.11}, "three_lowest_branches_share_of_lambda_percent": 40, "most_strongly_coupled_share_of_the_zone_that_gives_half_of_lambda_percent": 35, "superconducting_temperature_K": 2.0, "superconducting_temperature_at_other_mu_star_K": {"0.10": 3.0, "0.16": 1.3}, "superconducting_temperature_anisotropic_K": 2.4, "superconducting_temperature_by_mcmillans_formula_K": 2.3, "superconducting_temperature_by_allen_and_dynes_formula_K": 2.4, "superconducting_gap_meV": 0.31, "gap_spread_percent": 90, "london_penetration_depth_nm": 71, "coherence_length_nm": 170, "sommerfeld_coefficient_with_phonon_enhancement_mJ_per_K2_per_mol_of_formula_units": 22, "states_of_both_spins_at_fermi_level_per_eV_per_atom": 0.65, "plasma_energy_eV": 3.5, "root_mean_square_fermi_speed_1e6_m_per_s": 0.4, "coupling_weighted_logarithmic_mean_phonon_energy_meV": 12, "coupling_weighted_root_mean_square_phonon_energy_meV": 15, "lambda_times_mean_square_phonon_energy_meV2": 130, "phonon_energy_below_which_half_of_lambda_lies_meV": 13, "highest_phonon_energy_meV": 28}, "ground_state": {"method": "r²SCAN", "program": "dft", "energy_above_hull_meV_per_atom": 1, "magnetic_order": "none"}, "notes_on_the_results": {"notes": ["The anisotropic transition temperature is from equations that let the gap vary over the Fermi surface, and follow the density of states away from the Fermi level. At a quarter of that temperature, the middle 90% of the states at the Fermi level have gaps of 0.21 to 0.50 meV, a spread of 90% of their mean.", "With an eighth of the points on the mesh for the Fermi surface, λ comes out within 1%, and the transition within 0.1 K. The full mesh's density of states is within 3% of the converged one. The phonons' own mesh wasn't refined."]}, "run_times": {"this_property": ["r²SCAN single point, 2 runs (9 atoms): 8 s (63 k-points) and 22 s (686 k-points) on 4 vCPUs (AMD EPYC).", "r²SCAN relaxation (9 atoms, 250 k-points, 2 steps): 17 s on 4 vCPUs (AMD EPYC).", "r²SCAN DFPT electron–phonon coupling with its ground state, Boltzmann resistivity and Eliashberg equations (9 atoms, 128 k-points, 16-point q-mesh, 3,456-point fine k- and q-mesh): 7.6 min on 60 vCPUs (Intel Xeon).", "Together these used 7.6 vCPU-hours."]}}